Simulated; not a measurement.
{"formula": "SrYGa3O7", "space_group": "Cmm2", "property": "refractive index and optical absorption", "method": {"name": "r²SCAN by independent particles, moved to HSE06's gap, without excitons, local fields, phonons or spin–orbit coupling", "program": "dft", "known_error": "In our tests on 54 crystals with direct gaps over 1.2 eV, it missed the refractive index measured below the gap by 3% on average, while Abbe numbers were about a quarter too high, and absorption near the edge was often only half the measured."}, "notes": ["The remaining notes are on the crystal's structure and ground state.", "The gap in r²SCAN is typically 20 to 30% too narrow, by our tests."], "values": {"refractive_index_at_long_wavelengths": 1.79, "electronic_permittivity": 3.2, "refractive_index_at_589_nm": 1.82, "refractive_index_at_589_nm_by_polarisation": {"along a": 1.81, "along b": 1.79, "along c": 1.84}, "birefringence_at_long_wavelengths": 0.041, "birefringence_at_589_nm": 0.043, "abbe_number": 44, "onset_of_direct_absorption_at_1_per_μm_eV": 5.01, "onset_above_band_gap_eV": 0.03, "onset_of_direct_absorption_at_10_per_μm_eV": 5.77, "direct_absorption_at_589_nm_per_μm": 0, "efficiency_of_an_ideal_solar_cell_0.5_μm_thick_by_direct_absorption_percent": 0.0}, "structure": {"cell": {"a": 11.073, "b": 11.364, "c": 5.239}, "sites": [["Sr", "4e", 0, 0.1617, 0], ["Y", "4d", 0.341, 0, 0.0263], ["Ga", "4c", 0.25, 0.25, 0.4991], ["Ga", "4d", 0.1512, 0, 0.4743], ["Ga", "4e", 0, 0.3602, 0.5438], ["O", "2a", 0, 0, 0.3374], ["O", "2b", 0, 0.5, 0.7273], ["O", "4d", 0.1614, 0, 0.8153], ["O", "4e", 0, 0.3762, 0.2001], ["O", "8f", 0.1265, 0.2899, 0.7108], ["O", "8f", 0.2239, 0.1216, 0.2901]], "relaxed_in": "r²SCAN", "starting_structure": "a calculated one from the Materials Project"}, "ground_state": {"method": "r²SCAN", "program": "dft", "energy_above_hull_meV_per_atom": 30, "magnetic_order": "none"}, "notes_on_the_results": {"notes": ["Every transition is moved up by 1.07 eV, which makes the least direct gap 4.99 eV, as in HSE06. That is also its band gap.", "The transition across r²SCAN's least direct gap, at Γ, is allowed: its Kane energy 2|p|²/m is 4.29 eV, as a mean over polarisations (6.7 along a, 6.1 along b and 0.00 along c). That is summed over the 2 transitions within about 0.03 eV of the lowest.", "Some polarisation reaches 1 per μm at 4.99 eV, and at 5.26 eV all of them do, a spread of 0.27 eV. By axis, it is first reached at 5.01 eV along a, 4.99 eV along b and 5.26 eV along c.", "Up to 12 eV, the mean ε₂, smoothed, has a peak of 3.9 at 9.0 eV.", "The onsets share the error of HSE06's gap. In our tests on crystals other than halides to which it gave 4 to 6 eV, HSE06 missed 14 measured band gaps by 0.4 eV on average, nearly always too narrow, and 28 edges of absorption by as much, either way."]}, "run_times": {"this_property": ["HSE06 single point with band energies (24 atoms, 16 k-points, bands at 1 k-point): 24 s on 16 vCPUs (AMD EPYC).", "r²SCAN single point with independent-particle optics, 2 runs (24 atoms, 48 k-points): 61 s (1 k-point for the optics, 62 empty bands) and 21 min (92 empty bands) on 4 vCPUs (AMD EPYC).", "Together these used 94 vCPU-minutes."]}}